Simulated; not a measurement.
{"formula": "ScAgSn", "space_group": "P6_3mc", "property": "band gap", "method": {"name": "HSE06, without phonons or spin–orbit coupling, but for the values that name the coupling", "program": "dft", "known_error": "In our tests HSE06 closed several narrow gaps, of up to 0.3 eV, and an optical one of 0.75 eV. A zero can also be false where the real crystal has a lower symmetry."}, "values": {"band_gap_eV": 0.0, "band_gap_with_spin_orbit_eV": 0.0}, "structure": {"cell": {"a": 4.585, "c": 7.086}, "sites": [["Sc", "2a", 0, 0, 0], ["Ag", "2b", "1/3", "2/3", 0.1778], ["Sn", "2b", "1/3", "2/3", 0.7787]], "relaxed_in": "r²SCAN", "starting_structure": "a calculated one from the Open Quantum Materials Database"}, "ground_state": {"method": "r²SCAN", "program": "dft", "energy_above_hull_meV_per_atom": 0, "band_gap_eV": 0.0, "band_gap_with_spin_orbit_eV": 0.0, "magnetic_order": "none"}, "notes_on_the_results": {"notes": ["When HSE06 is made self-consistent with spin–orbit coupling, any gap is still under 0.05 eV."]}, "run_times": {"this_property": ["HSE06 single point with band energies (6 atoms, 144 k-points, bands at 1 k-point): 22 s on 16 vCPUs (AMD EPYC).", "HSE06+SOC single point with band energies (6 atoms, 144 k-points, bands at 1 k-point): 2.1 min on 16 vCPUs (AMD EPYC).", "Together these used 39 vCPU-minutes."]}}